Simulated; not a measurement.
{"formula": "K2Ni2HfSe4", "space_group": "P-1", "property": "effective masses", "method": {"name": "r²SCAN without spin–orbit coupling or phonons, as the bare bands' conductivity masses, averaged over each edge's carriers at 300 K", "program": "The DFT code and BoltzTraP2 26.3.1", "known_error": "We have no test on magnets, whose masses depend strongly on the functional."}, "notes": ["A carrier's mass is the harmonic mean over directions.", "The distance to the next band is the least at one k-point, among the states within 0.1 eV of the edge.", "The moments are held in their order, which a real crystal may have lost at 300 K. Another order, even of nearly the same energy, can halve or double a heavy mass.", "The remaining notes are on the crystal's structure and ground state.", "r²SCAN's large moments can open a gap in a chalcogenide or pnictide of Fe, Co or Ni that is really a metal, as FeSe is, though a real gap may also be over twice as wide.", "r²SCAN can choose the wrong magnetic order, or give one to a crystal that really has none."], "caution": "Some of these results are doubtful; see the notes after them.", "values": {"electron_mass_mₑ": 0.52, "electron_masses_by_direction_mₑ": {"along a": 0.23, "at 9° from c": 0.77, "at 9° from the normal to the ac plane": 4.5}, "electron_density_of_states_mass_mₑ": 0.82, "effective_density_of_conduction_states_at_300_K_per_cm3": 1.9e+19, "distance_to_the_next_conduction_band_of_its_spin_eV": 0.19, "hole_mass_mₑ": 0.74, "hole_masses_by_direction_mₑ": {"at 19° from the normal to the ac plane": 0.27, "at 5° from a": 3.4, "at 2° from the normal to the ab plane": 35}, "hole_density_of_states_mass_mₑ": 2.5, "effective_density_of_valence_states_at_300_K_per_cm3": 1e+20, "distance_to_the_next_valence_band_of_its_spin_eV": 0.29}, "structure": {"cell": {"a": 3.864, "b": 7.459, "c": 7.798, "alpha": 108.54, "beta": 90.53, "gamma": 104.99}, "sites": [["K", "2i", 0.1388, 0.2674, 0.5612], ["Ni", "2i", 0.3456, 0.6196, 0.0063], ["Hf", "1a", 0, 0, 0], ["Se", "2i", 0.1758, 0.3903, 0.1822], ["Se", "2i", 0.4779, 0.957, 0.2249]], "relaxed_in": "r²SCAN", "starting_structure": "a calculated one from the Alexandria database"}, "ground_state": {"method": "r²SCAN", "program": "dft", "energy_above_hull_meV_per_atom": 43, "magnetic_order": "antiferromagnetic"}, "notes_on_the_results": {"notes": ["The gap of these bands, 0.18 eV, is well under HSE06's, 0.76, but HSE06 can overstate the gaps of such compounds, so either may be the nearer.", "The real crystal may be a metal, without these band edges.", "The magnetic cell is twice as large as the crystal's primitive cell. That folds the bands, so the next band can be the same one, brought from another wavevector.", "The remaining notes are on the crystal's structure and ground state.", "The crystal's relaxation began in space group C2/m with 9 atoms in the primitive cell, and didn't keep that symmetry.", "Against the structure on which the magnetic orders were first compared, the lowest one's relaxation shifts atoms by up to 0.14 Å.", "The ground state's band edges weren't searched for again with spin–orbit coupling, so its gap with that may be too wide."]}, "run_times": {"this_property": ["r²SCAN single point with band energies, 5 runs (18 atoms, 120 k-points, spin-polarised): from 73 s (bands at 76 k-points) to 3.9 min (bands at 320 k-points) on 16 vCPUs (Intel Xeon), summing to 13 min.", "BoltzTraP2, band interpolation and Boltzmann transport (18 atoms, 12 bands, 612 irreducible k-points): 14 s on 4 vCPUs (Intel Xeon).", "Together these used 3.5 vCPU-hours."]}}